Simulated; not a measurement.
{"formula": "MnAu2(CN)8·8H2O", "space_group": "P-1", "property": "Bader charges", "method": {"name": "r²SCAN+rVV10, with Bader's analysis of the density", "program": "our DFT code", "known_error": "In our tests on over 100 crystals, our DFT code's and VASP's mean charges of an element differed by 0.01 e in the median, and by about 0.3 e at most, in perchlorates, where our DFT code's match a calculation with all the electrons."}, "notes": ["Sites are numbered by element in the order of the structure's list, and are given only where an element's atoms differ by 0.05 e or more.", "A Bader charge is not an oxidation state: in a salt it's usually smaller, and in an alloy it also counts how the atoms share the space.", "Our own script averages the atoms' charges, and gives any maximum of the density on a bond between two like atoms of a non-metal or metalloid to those atoms.", "The values leave out spin–orbit coupling.", "The remaining notes are on the crystal's structure and ground state.", "Without a U, the gap in r²SCAN+rVV10 of a compound with moments on an open d shell can be several times too narrow.", "r²SCAN+rVV10 can choose the wrong magnetic order, or give one to a crystal that really has none."], "caution": "The crystal's structure or ground state is in some doubt; see the notes after the results.", "values": {"mean_charges_e": {"Mn": 1.62, "Au": 0.87, "C": 0.93, "O": -1.27, "N": -1.35, "H": 0.64}, "charges_of_unlike_sites_e": {"N1": -1.34, "N2": -1.34, "N3": -1.39, "N4": -1.34}, "mean_basin_volumes_Å3": {"Mn": 9.9, "Au": 20.0, "C": 11.6, "O": 18.8, "N": 22.1, "H": 1.8}}, "structure": {"cell": {"a": 6.406, "b": 8.312, "c": 10.249, "alpha": 93.72, "beta": 104.51, "gamma": 99.54}, "sites": [["Mn", "1a", 0, 0, 0], ["Au", "1f", 0.5, 0, 0.5], ["Au", "1g", 0, 0.5, 0.5], ["C", "2i", 0.0063, 0.4248, 0.6813], ["C", "2i", 0.0984, 0.7299, 0.5891], ["C", "2i", 0.3272, 0.0077, 0.3103], ["C", "2i", 0.4519, 0.2236, 0.5525], ["O", "2i", 0.0181, 0.2654, 0.0303], ["O", "2i", 0.2671, 0.0324, 0.9074], ["O", "2i", 0.4013, 0.4518, 0.163], ["O", "2i", 0.4118, 0.7018, 0.0007], ["N", "2i", 0.0158, 0.3844, 0.7878], ["N", "2i", 0.156, 0.8628, 0.6422], ["N", "2i", 0.2312, 0.0128, 0.1997], ["N", "2i", 0.4271, 0.3536, 0.5842], ["H", "2i", 0.0206, 0.3112, 0.944], ["H", "2i", 0.1478, 0.3315, 0.0972], ["H", "2i", 0.2435, -0.0042, 0.8118], ["H", "2i", 0.262, 0.7227, 0.973], ["H", "2i", 0.3928, 0.125, 0.9355], ["H", "2i", 0.4059, 0.6181, 0.0642], ["H", "2i", 0.4727, 0.4969, 0.2567], ["H", "2i", 0.4995, 0.393, 0.1265]], "relaxed_in": "r²SCAN+rVV10", "starting_structure": "a measured one from the Crystallography Open Database"}, "ground_state": {"method": "r²SCAN+rVV10", "program": "our DFT code", "energy_above_hull_meV_per_atom": 299, "magnetic_order": "ferromagnetic", "kind_of_order_is_decided_in_this_method": false}, "notes_on_the_results": {"notes": ["The basins leave out 3% of the cell, where the density is under 0.001 electrons per bohr³.", "The remaining notes are on the crystal's structure and ground state.", "Its volume ends 7% smaller than in the measured structure from which it began. The calculation leaves out thermal and zero-point expansion.", "The magnetic order is undecided, since the lowest states are too close to rank with confidence."]}, "run_times": {"this_property": ["Our DFT code, r²SCAN+rVV10 single point with Bader charges (43 atoms, 96 k-points, spin-polarised): 88 s on 16 vCPUs (AMD EPYC)."]}}